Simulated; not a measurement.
{"formula": "Fe3OF5", "space_group": "P1", "property": "Bader charges", "method": {"name": "r²SCAN+U (U = 2.5 eV on Fe), with Bader's analysis of the density", "program": "our DFT code", "known_error": "In our tests on over 100 crystals, our DFT code's and VASP's mean charges of an element differed by 0.01 e in the median, and by about 0.3 e at most, in perchlorates, where our DFT code's match a calculation with all the electrons."}, "notes": ["Sites are numbered by element in the order of the structure's list, and are given only where an element's atoms differ by 0.05 e or more.", "A Bader charge is not an oxidation state: in a salt it's usually smaller, and in an alloy it also counts how the atoms share the space.", "Our own script averages the atoms' charges, and gives any maximum of the density on a bond between two like atoms of a non-metal or metalloid to those atoms.", "The remaining notes are on the crystal's structure and ground state.", "In our tests on five chlorides and bromides, the gap in r²SCAN with a U was up to 1.5 eV too narrow. We have tested no fluoride, whose gap may be several eV too narrow.", "r²SCAN+U can choose the wrong magnetic order, or give one to a crystal that really has none."], "caution": "The crystal's structure or ground state is in some doubt; see the notes after the results.", "values": {"mean_charges_e": {"Fe": 1.73, "O": -1.21, "F": -0.8}, "charges_of_unlike_sites_e": {"Fe1": 1.6, "Fe2": 2.04, "Fe3": 1.97, "Fe4": 1.59, "Fe5": 1.62, "Fe6": 1.56}, "mean_basin_volumes_Å3": {"Fe": 9.1, "O": 14.0, "F": 13.0}}, "structure": {"cell": {"a": 4.697, "b": 5.684, "c": 7.961, "alpha": 91.7, "beta": 90.36, "gamma": 90.05}, "sites": [["Fe", "1a", 0, 0, 0], ["Fe", "1a", 0.0093, 0.6822, 0.6903], ["Fe", "1a", 0.4446, 0.5207, 0.0205], ["Fe", "1a", 0.4815, 0.8362, 0.3348], ["Fe", "1a", 0.4958, 0.1898, 0.665], ["Fe", "1a", 0.9914, 0.3646, 0.3259], ["O", "1a", 0.2008, 0.7075, 0.8915], ["O", "1a", 0.2903, 0.5424, 0.2316], ["F", "1a", 0.1818, 0.0434, 0.2363], ["F", "1a", 0.1816, 0.3962, 0.5835], ["F", "1a", 0.2754, 0.8891, 0.5708], ["F", "1a", 0.2944, 0.2201, 0.9048], ["F", "1a", 0.6881, 0.1575, 0.4308], ["F", "1a", 0.6919, 0.8, 0.0929], ["F", "1a", 0.6956, 0.4874, 0.775], ["F", "1a", 0.7748, 0.3083, 0.0873], ["F", "1a", 0.7914, 0.6632, 0.4623], ["F", "1a", 0.7918, 0.9746, 0.7558]], "relaxed_in": "r²SCAN+U (U = 2.5 eV on Fe)", "starting_structure": "a calculated one from the Alexandria database"}, "ground_state": {"method": "r²SCAN+U", "program": "our DFT code", "energy_above_hull_meV_per_atom": 37, "magnetic_order": "ferrimagnetic"}, "notes_on_the_results": {"notes": ["The remaining notes are on the crystal's structure and ground state.", "Another structure of this formula, one from the Materials Project in space group C2/m, lies 23 meV per atom below the crystal."]}, "run_times": {"this_property": ["Our DFT code, r²SCAN+U single point with Bader charges (18 atoms, 196 k-points, spin-polarised): 1.8 min on 16 vCPUs (Intel Xeon)."]}}